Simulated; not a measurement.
{"formula": "Sr2AuRhO6", "space_group": "C2/m", "property": "Mössbauer parameters", "of": {"nucleus": "197Au"}, "method": {"name": "r²SCAN", "program": "dft", "known_error": "Those of linear gold(I) were 11 to 38% too small, and those of square-planar gold(III) up to 1.9 mm/s off, most of all where the measured one is near zero. These runs use the DFT code's usual PAW data, as the ground state did."}, "notes": ["The hyperfine field rests on the calculated magnetic order, leaves out its orbital and dipolar parts, which can be as large, and isn't given as a value. It has hardly been tested at this nucleus, and may be several times off.", "Spin–orbit coupling is left out, which can move the gradients at and beside Au. In our tests it moved some heavy elements' by next to nothing, and Bi's in Bi₂Se₃ by over half.", "The gradients are those of the magnetic state, whose order, uneven filling of the orbitals or slight distortion can give a site a gradient or an asymmetry that the structure's symmetry forbids.", "The remaining notes are on the crystal's structure and ground state.", "The magnetic orders were compared without spin–orbit coupling, which is strong on Rh, and can change which is lowest.", "r²SCAN can choose the wrong magnetic order, or give one to a crystal that really has none."], "caution": "The crystal's structure or ground state is in some doubt; see the notes after the results.", "structure": {"cell": {"a": 10.674, "b": 5.41, "c": 5.145, "beta": 111.67}, "sites": [["Sr", "4i", 0.2313, 0, 0.7111], ["Au", "2a", 0, 0, 0], ["Rh", "2d", 0, 0.5, 0.5], ["O", "4i", 0.3273, 0, 0.2266], ["O", "8j", 0.0773, 0.2467, 0.3068]], "relaxed_in": "r²SCAN", "starting_structure": "a calculated one from the Alexandria database"}, "values": {"sites": {"Au": {"isomer_shift_mm_per_s": null, "quadrupole_splitting_mm_per_s": 3.07, "Vzz_1e21_V_per_m2": 28.7, "asymmetry": 0.23, "Vzz_axis": "at 88° to its shortest bond (to O)", "contact_hyperfine_field_T": null}}}, "ground_state": {"method": "r²SCAN", "program": "dft", "energy_above_hull_meV_per_atom": 60, "magnetic_order": "antiferromagnetic", "kind_of_order_is_decided_in_this_method": false}, "notes_on_the_results": {"notes": ["The parameters are for atoms at rest. Velocities are for the γ ray of 77.3 keV. The splitting has the sign of eQVzz, for the ground level's tabulated quadrupole moment Q of +547 mb (Stone, IAEA, INDC(NDS)-0833, 2021).", "At Au the isomer shift comes out as +1.95 mm/s.", "At Au the calculation gives a contact hyperfine field of size 1.1 T.", "By Löwdin's projections in the DFT code, Au's d orbitals hold 8.98 electrons, and dxy + dx²−y² − (dxz + dyz)/2 − dz² is −0.61, with z along the axis of Vzz. These counts move charge from anions to cations, so they compare only between sites with like neighbours, and to about 0.03 electron. A positive imbalance makes Vzz more positive, but uneven p orbitals, which aren't counted, often outweigh it.", "The isomer shift is against a source in Pt, from the density at the nucleus by a straight line that is fitted to the measured shifts of 12 sites. It misses those by nearly a fifth of their range, so the shift isn't given as a value.", "The remaining notes are on the crystal's structure and ground state.", "The magnetic order is undecided, since the lowest states are too close to rank with confidence.", "The gap depends on the order: in r²SCAN and on the same k-points, another state, with a net moment of 2.0 μB per formula unit, has a gap that is 0.11 eV narrower.", "Without a U, the gap in r²SCAN of a compound with moments on an open d shell can be several times too narrow."]}, "run_times": {"this_property": ["r²SCAN single point with electric field gradients (20 atoms, 150 k-points, spin-polarised): 1.8 min on 4 vCPUs (Intel Xeon).", "r²SCAN single point (20 atoms, 150 k-points, spin-polarised): 38 s on 16 vCPUs (AMD EPYC).", "Together these used 17 vCPU-minutes."]}}